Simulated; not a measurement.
{"material": "amorphous SiO₂/largely crystalline HfO₂ with an oxide layer of 50% Gd and 50% Yb", "family": "dipole layers between amorphous silica and largely crystalline hafnia", "design": {"dopant": "Gd", "codopant": "Yb", "share": 50}, "added_cations_1e14_per_cm2": {"Gd": 3.63, "Yb": 3.63}, "method": "Learned potentials made this structure. NEP89 quenched the two films, and PET-MAD relaxed them, and then, with every mass set to 25 u, melted the middle of the stack at 5000 K, held it at 3200 K for 4.5 ps, cooled it to 1400 K in 9 ps and then to 100 K, and relaxed it. r²SCAN in VASP at 420 eV (PAW, Γ point, dipole correction) then relaxed it for up to 12 steps, towards 0.12 eV/Å. Atoms tagged 0 stayed where the potentials put them, and those tagged 2 moved as one body. A threshold shift is the vacuum step of a blank, which is the same stack with a layer of HfO₂, less this stack's. The learned potential is poor for open 4f shells, so it melted Y in place of Gd, and only the DFT relaxation tells the two apart. There Gd is trivalent, with its 4f electrons held in the core, so their levels are left out of the gap. The learned potential is poor for open 4f shells, so it melted Lu in place of Yb, and only the DFT relaxation tells the two apart. There Yb is trivalent, with its 4f electrons held in the core, so their levels are left out of the gap. Our DFT code has no PAW file of Eu, Gd or Yb with 4f in the core, so VASP calculated these cells. The undoped ones are our DFT code's.", "check_against_measurements": "This method missed its check: for six elements, differences between mean shifts were 0.32 V off, where 0.25 was allowed and predicting no change gives 0.44. That supports a large change's direction, and not its size. The other quantities are unchecked. Measured with Gd alone, in other stacks: about −0.35 V from a cap of unknown dose, though +0.11 V without the gate's silicon overlayer (Caraveo-Frescas et al., Applied Physics Letters, 2012). No measured shift was compared for Yb.", "limits": "There is no silicon channel, gate metal or fixed charge, and the layer was put at the interface by hand. The potentials have no explicit long-range electrostatics. PET-MAD's energies favour large dipoles more than r²SCAN's do, so it probably exaggerates differences between layers. The slab's free faces can set its gap. The melt's height is fixed by an assumed volume for each oxide, which the added thickness mostly repeats.", "note": "This is one small glass. Its step scatters from glass to glass by 0.6 to 1.2 V, depending on the layer, so only the mean of many is a prediction. A state's shares are of its weight inside VASP's PAW spheres, and another division would give other shares.", "zero_of_the_shifts": "The blank only adds HfO₂ to HfO₂, which should shift nothing, yet its vacuum step lies 0.26 ± 0.05 V from that of the stack with no layer, for an unknown cause. So the zero of these shifts is unsure by about that much, and those from the blank were mostly more negative than the measured ones.", "threshold_shift_of_all_cells_V": {"mean": -0.424, "standard_error": 0.083, "cells": 128, "mean_from_the_stack_with_no_layer": -0.159}, "r2SCAN": {"vacuum_step_hafnia_less_silica_eV": -1.185, "slab_gap_eV": 4.012, "highest_filled_state_shares": {"O": 0.93, "Si": 0.0, "Hf": 0.07, "Gd": 0.0, "Yb": 0.0}, "lowest_empty_state_shares": {"O": 0.15, "Si": 0.0, "Hf": 0.84, "Gd": 0.0, "Yb": 0.01}, "threshold_shift_V": -0.364, "largest_force_left_eV_per_angstrom": 0.25, "dopants": {"Gd": {"effective_coordination_number": 5.11, "oxygen_bond_angstrom": 2.293, "share_of_its_oxygens_on_Si": 0.59, "share_of_its_oxygens_on_Hf": 0.41}, "Yb": {"effective_coordination_number": 5.1, "oxygen_bond_angstrom": 2.199, "share_of_its_oxygens_on_Si": 0.53, "share_of_its_oxygens_on_Hf": 0.59}}, "Si_O_Si_bridges": 40, "oxygens_on_one_Si": 16, "O_O_bonds": 0}, "structure_from_the_learned_potentials": {"cell_angstrom": [10.5, 10.5, 29.0], "elements": "O O Si O O O O O O O Si O O O Si Si O O Si Si O O Si Si O O Si O Si Si O Si Si Si Si Si O Si Si O Si O Si O O O O O Si O O O O O O Si O O O O O O O Si O O Si O O O O O Hf O O Hf O O O O O Hf Hf Hf O Hf O O O O Hf O O O Hf O O Hf Hf O O O O O O O Hf O O O Hf Hf Hf O O O O O O O O Hf O O O Hf Hf Hf O Hf O Hf O O Hf O O O O Hf Hf Hf O O Gd Gd Yb O O O O O O Gd O Yb Yb O Yb O Gd O O O", "tags": "01011101001011010000100101111100011100000000010100001111011111011111100021121221221111222221221111221121121221112112212122112112122221121122122111111111111111111111", "positions_angstrom": [[8.918, 8.432, 8.235], [5.253, 10.489, 13.985], [9.775, 1.052, 7.002], [8.076, 10.229, 9.978], [9.873, 8.424, 10.691], [5.762, 0.2, 10.93], [4.837, 8.443, 7.833], [1.449, 5.539, 15.628], [6.283, 1.078, 8.449], [0.777, 1.049, 6.414], [6.554, 6.973, 14.64], [5.702, 6.305, 5.405], [0.748, 0.09, 10.766], [4.802, 6.678, 9.791], [7.134, 6.383, 6.277], [3.99, 0.952, 13.631], [3.78, 4.45, 5.15], [2.109, 9.531, 5.289], [1.842, 8.138, 6.131], [5.511, 2.351, 7.804], [6.189, 5.451, 13.995], [2.535, 3.349, 7.104], [4.111, 5.93, 5.801], [8.002, 3.87, 10.324], [6.579, 3.515, 7.581], [4.342, 2.524, 13.944], [0.52, 1.312, 9.778], [2.394, 6.605, 11.237], [0.08, 9.452, 11.721], [8.547, 8.657, 9.785], [4.159, 5.885, 7.425], [8.142, 3.76, 7.303], [2.794, 3.078, 8.673], [8.893, 2.526, 14.338], [2.69, 7.814, 12.275], [10.45, 3.573, 11.879], [8.94, 2.442, 6.702], [2.239, 0.499, 5.988], [9.228, 8.556, 6.645], [8.087, 7.658, 5.875], [5.133, 6.892, 8.268], [8.111, 5.044, 6.278], [3.501, 2.99, 5.839], [4.367, 2.756, 8.872], [4.866, 2.257, 6.329], [10.488, 2.498, 10.7], [2.849, 6.98, 5.482], [6.701, 4.635, 10.956], [3.508, 9.333, 8.163], [3.264, 0.193, 7.269], [6.653, 6.576, 7.819], [2.259, 8.384, 7.7], [7.387, 7.739, 10.333], [1.339, 4.37, 12.038], [10.119, 2.89, 13.323], [4.234, 10.116, 11.095], [0.204, 7.961, 6.187], [2.537, 4.319, 9.721], [7.475, 2.275, 10.484], [3.534, 0.714, 12.077], [6.983, 7.896, 13.395], [4.014, 4.732, 12.07], [8.663, 4.085, 8.814], [6.922, 0.826, 9.927], [3.526, 9.907, 9.671], [9.127, 4.391, 11.408], [2.644, 4.988, 11.216], [1.896, 1.823, 9.123], [4.814, 4.41, 16.187], [9.102, 10.183, 6.392], [2.8, 1.732, 5.057], [9.939, 0.973, 8.622], [10.338, 7.924, 23.517], [4.846, 10.312, 20.305], [7.331, 2.865, 17.85], [6.838, 2.676, 23.519], [1.111, 5.141, 20.171], [1.591, 3.969, 23.891], [3.338, 1.201, 22.129], [3.233, 6.672, 17.043], [10.336, 9.175, 21.933], [3.338, 2.674, 23.517], [5.574, 0.494, 18.521], [10.132, 6.41, 19.467], [10.047, 8.45, 16.206], [0.258, 4.082, 16.4], [8.588, 1.53, 23.943], [3.338, 6.452, 22.131], [6.839, 6.451, 22.131], [8.586, 9.219, 23.891], [8.588, 5.338, 22.418], [7.401, 10.427, 18.08], [10.339, 6.453, 22.127], [1.587, 1.528, 23.941], [10.444, 9.577, 19.546], [10.191, 3.083, 18.081], [8.975, 3.779, 15.458], [0.163, 3.324, 20.026], [3.338, 7.925, 23.518], [5.088, 1.528, 23.943], [10.326, 0.227, 17.885], [4.377, 9.389, 18.043], [10.338, 1.202, 22.13], [5.022, 4.731, 20.268], [4.106, 8.633, 11.806], [5.089, 6.778, 23.943], [4.424, 5.664, 18.371], [6.837, 9.174, 21.934], [10.337, 3.926, 21.937], [1.795, 2.32, 20.117], [8.28, 8.338, 16.956], [8.725, 1.432, 18.473], [6.839, 7.924, 23.518], [1.161, 7.838, 18.882], [4.708, 1.125, 16.853], [5.084, 3.969, 23.892], [8.585, 3.971, 23.893], [3.32, 3.936, 18.344], [6.838, 1.202, 22.131], [1.731, 10.108, 20.239], [8.59, 6.778, 23.943], [5.088, 0.088, 22.418], [5.182, 7.413, 15.392], [2.844, 0.583, 14.741], [3.338, 3.925, 21.933], [3.65, 3.073, 20.076], [6.96, 3.892, 19.697], [1.587, 0.089, 22.416], [4.027, 7.117, 19.623], [5.088, 5.339, 22.419], [5.087, 9.219, 23.891], [8.587, 0.09, 22.418], [6.838, 3.924, 21.935], [8.974, 0.205, 20.183], [3.422, 8.952, 19.789], [1.586, 9.219, 23.889], [10.292, 5.826, 17.611], [8.644, 5.259, 20.209], [3.338, 9.173, 21.934], [10.338, 2.675, 23.519], [1.287, 7.326, 16.836], [1.587, 5.339, 22.419], [1.587, 6.778, 23.943], [2.069, 9.058, 16.261], [7.554, 10.134, 13.803], [6.01, 6.761, 11.466], [5.794, 3.694, 12.746], [9.569, 9.947, 12.87], [6.459, 5.338, 18.24], [9.188, 1.123, 15.103], [7.411, 2.469, 13.695], [9.038, 8.073, 18.962], [1.41, 2.52, 16.036], [0.7, 0.216, 15.71], [8.631, 2.671, 20.088], [3.638, 5.884, 15.052], [3.574, 2.629, 16.071], [7.61, 6.635, 15.905], [6.949, 4.453, 16.364], [5.441, 2.268, 19.625], [4.221, 9.426, 15.822], [1.419, 8.794, 12.377], [7.216, 9.348, 15.728], [3.038, 7.336, 13.747]]}, "structure_after_r2SCAN": {"cell_angstrom": [10.5, 10.5, 29.0], "elements": "O O Si O O O O O O O Si O O O Si Si O O Si Si O O Si Si O O Si O Si Si O Si Si Si Si Si O Si Si O Si O Si O O O O O Si O O O O O O Si O O O O O O O Si O O Si O O O O O Hf O O Hf O O O O O Hf Hf Hf O Hf O O O O Hf O O O Hf O O Hf Hf O O O O O O O Hf O O O Hf Hf Hf O O O O O O O O Hf O O O Hf Hf Hf O Hf O Hf O O Hf O O O O Hf Hf Hf O O Gd Gd Yb O O O O O O Gd O Yb Yb O Yb O Gd O O O", "tags": "01011101001011010000100101111100011100000000010100001111011111011111100021121221221111222221221111221121121221112112212122112112122221121122122111111111111111111111", "positions_angstrom": [[8.918, 8.432, 8.235], [5.232, 10.288, 13.804], [9.775, 1.052, 7.002], [8.12, 10.206, 9.99], [9.895, 8.43, 10.727], [5.797, 0.122, 10.88], [4.837, 8.443, 7.833], [1.404, 5.186, 15.281], [6.283, 1.078, 8.449], [0.777, 1.049, 6.414], [6.586, 6.677, 14.505], [5.702, 6.305, 5.405], [0.68, 0.168, 10.821], [4.76, 6.674, 9.777], [7.134, 6.383, 6.277], [3.97, 0.771, 13.516], [3.78, 4.45, 5.15], [2.109, 9.531, 5.289], [1.842, 8.138, 6.131], [5.511, 2.351, 7.804], [6.253, 5.17, 13.801], [2.535, 3.349, 7.104], [4.111, 5.93, 5.801], [7.981, 3.807, 10.299], [6.579, 3.515, 7.581], [4.31, 2.327, 13.868], [0.531, 1.332, 9.753], [2.384, 6.54, 11.244], [0.166, 9.434, 11.735], [8.582, 8.637, 9.791], [4.159, 5.885, 7.425], [8.142, 3.76, 7.303], [2.794, 3.078, 8.673], [8.794, 2.298, 14.173], [2.765, 7.763, 12.23], [10.384, 3.506, 11.85], [8.94, 2.442, 6.702], [2.239, 0.499, 5.988], [9.228, 8.556, 6.645], [8.087, 7.658, 5.875], [5.133, 6.892, 8.268], [8.111, 5.044, 6.278], [3.501, 2.99, 5.839], [4.367, 2.756, 8.872], [4.866, 2.257, 6.329], [10.495, 2.61, 10.537], [2.849, 6.98, 5.482], [6.606, 4.495, 10.833], [3.508, 9.333, 8.163], [3.264, 0.193, 7.269], [6.653, 6.576, 7.819], [2.259, 8.384, 7.7], [7.42, 7.717, 10.329], [1.244, 4.339, 12.075], [10.056, 2.586, 13.161], [4.276, 10.037, 11.045], [0.204, 7.961, 6.187], [2.53, 4.269, 9.776], [7.516, 2.203, 10.472], [3.544, 0.669, 11.941], [7.035, 7.637, 13.284], [3.887, 4.67, 12.23], [8.663, 4.085, 8.814], [6.948, 0.778, 9.901], [3.502, 9.868, 9.662], [9.03, 4.326, 11.459], [2.572, 4.923, 11.273], [1.928, 1.787, 9.1], [4.739, 4.145, 15.955], [9.102, 10.183, 6.392], [2.8, 1.732, 5.057], [9.939, 0.973, 8.622], [10.284, 7.339, 23.14], [4.76, 9.766, 19.971], [7.249, 2.434, 17.495], [6.784, 2.091, 23.142], [1.11, 4.621, 19.86], [1.537, 3.385, 23.514], [3.284, 0.616, 21.753], [3.171, 6.278, 16.734], [10.282, 8.591, 21.556], [3.284, 2.09, 23.14], [5.464, -0.028, 18.232], [10.156, 5.964, 19.255], [9.964, 7.909, 15.932], [0.22, 3.745, 16.111], [8.534, 0.946, 23.567], [3.284, 5.867, 21.755], [6.785, 5.866, 21.754], [8.532, 8.634, 23.514], [8.534, 4.754, 22.042], [7.307, 9.951, 17.814], [10.285, 5.869, 21.751], [1.533, 0.944, 23.565], [10.406, 9.138, 19.174], [10.097, 2.602, 17.698], [8.915, 3.584, 15.215], [0.078, 2.851, 19.619], [3.284, 7.34, 23.142], [5.034, 0.944, 23.566], [10.177, -0.279, 17.491], [4.269, 8.901, 17.72], [10.284, 0.617, 21.754], [4.93, 4.201, 19.903], [4.177, 8.548, 11.746], [5.035, 6.194, 23.566], [4.371, 5.204, 18.01], [6.783, 8.59, 21.558], [10.283, 3.341, 21.56], [1.714, 1.846, 19.706], [8.261, 7.995, 16.777], [8.634, 0.966, 18.089], [6.785, 7.339, 23.141], [1.18, 7.398, 18.622], [4.517, 0.743, 16.684], [5.03, 3.385, 23.515], [8.531, 3.386, 23.516], [3.243, 3.461, 17.969], [6.784, 0.617, 21.755], [1.673, 9.645, 19.916], [8.536, 6.194, 23.567], [5.034, -0.496, 22.042], [5.168, 7.036, 15.178], [2.775, 0.284, 14.494], [3.284, 3.34, 21.557], [3.574, 2.566, 19.698], [6.886, 3.381, 19.339], [1.533, -0.496, 22.039], [4.022, 6.622, 19.298], [5.034, 4.754, 22.042], [5.033, 8.634, 23.515], [8.533, -0.495, 22.042], [6.784, 3.339, 21.559], [8.94, -0.273, 19.821], [3.316, 8.41, 19.428], [1.532, 8.635, 23.513], [10.381, 5.354, 17.41], [8.656, 4.734, 19.848], [3.284, 8.589, 21.557], [10.284, 2.09, 23.142], [1.23, 6.915, 16.548], [1.533, 4.755, 22.042], [1.533, 6.194, 23.567], [1.909, 8.702, 16.01], [7.504, 9.892, 13.702], [6.057, 6.615, 11.42], [5.731, 3.477, 12.618], [9.822, 9.815, 13.064], [6.404, 4.888, 17.974], [8.987, 0.925, 15.012], [7.32, 2.282, 13.516], [9.048, 7.59, 18.699], [1.352, 2.2, 15.726], [0.596, -0.156, 15.235], [8.554, 2.174, 19.707], [3.596, 5.537, 14.696], [3.472, 2.337, 15.975], [7.587, 6.299, 15.776], [6.883, 4.101, 16.085], [5.366, 1.756, 19.306], [4.042, 8.992, 15.51], [1.554, 8.798, 12.256], [7.19, 8.994, 15.532], [3.077, 7.338, 13.734]]}, "run_times": ["melt and quench of 2 cells with the learned potential PET-MAD, 64 runs (164 atoms): 2,868 to 4,470 s each on 4 vCPUs (AMD EPYC, Intel Xeon).", "r²SCAN relaxation in VASP, 128 runs (164 atoms): 917 to 5,126 s each on 16 vCPUs (AMD EPYC, Intel Xeon).", "HSE06 single point in VASP, 4 runs (164 atoms): 1,371 to 2,022 s each on 16 vCPUs (AMD EPYC, Intel Xeon)."]}